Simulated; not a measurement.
{"material": "amorphous Zr₅₂Hf₂₅La₂₃ oxide", "nominal_atomic_percent": {"Hf": 8.67, "La": 7.97, "O": 65.34, "Zr": 18.02}, "how_its_cells_were_made": "The learned potential PET-MAD-S 1.6 cooled 6 melts of about 100 atoms (starting temperature 4400 to 4500 K) at 96 to 290 K/ps, with its pressure corrected to DFT's, to 45% of their starting temperature, and then to 300 K in a few ps. VASP, in r²SCAN+rVV10 without spin, then relaxed each glass's atoms and volume at 0 K. Springs kept the hot anions from pairing. So fast a quench leaves more disorder than a real glass has, and the composition may really crystallise or unmix.", "cell": "Number 4 of 6. One cell's values scatter about the glass's.", "atoms_in_the_cell": {"Hf": 9, "La": 8, "O": 66, "Zr": 18}, "structure": {"method": "A learned potential's quench, last relaxed in r²SCAN+rVV10 by our DFT code.", "cubic_cell_side_angstrom": 11.117, "positions_angstrom": {"Hf": [[1.94, 4.08, 2.14], [3.23, 8.62, 9.08], [7.74, 1.93, 8.27], [5.69, 9.54, 10.91], [4.23, 0.85, 1.45], [6.01, 6.88, 8.82], [5.33, 2.08, 6.26], [7.76, 1.81, 3.48], [4.52, 6.19, 0.94]], "La": [[8.52, 0.3, 0.61], [9.48, 10.77, 5.39], [8.88, 7.48, 10.82], [0.98, 7.73, 6.8], [6.9, 8.92, 3.13], [10.75, 3.64, 5.09], [5.4, 9.67, 6.51], [0.17, 7.2, 2.91]], "O": [[6.9, 6.73, 6.98], [0.4, 7.66, 0.35], [4.59, 7.78, 7.75], [2.34, 1.21, 8.58], [5.81, 1.75, 2.46], [8.66, 2.47, 1.57], [8.66, 3.37, 9.33], [1.89, 0.36, 0.91], [4.65, 9.86, 1.61], [4.23, 3.1, 4.86], [0.62, 2.88, 0.86], [1.68, 2.31, 6.14], [7.75, 5.77, 9.28], [0.17, 10.28, 7.22], [6.21, 2.57, 9.68], [9.03, 7.37, 2.14], [10.45, 5.24, 10.22], [8.31, 5.13, 0.67], [4.44, 7.85, 10.6], [1.41, 5.03, 3.9], [5.31, 5.48, 10.11], [1.1, 0.1, 4.82], [8.98, 5.04, 6.27], [1.27, 9.35, 2.45], [3.55, 1.88, 10.91], [5.15, 5.57, 4.96], [7.39, 9.36, 0.81], [5.67, 0.44, 11.09], [1.8, 9.71, 9.89], [1.67, 3.76, 9.56], [8.1, 0.37, 9.45], [4.55, 10.24, 9.22], [8.89, 9.31, 7.48], [7.08, 3.95, 3.82], [10.37, 8.01, 5.17], [6.01, 0.8, 7.7], [9.28, 1.11, 7.26], [6.89, 8.41, 9.59], [8.06, 11.03, 3.05], [1.93, 7.01, 9.02], [9.67, 4.68, 2.97], [9.5, 1.84, 4.45], [2.48, 5.35, 6.54], [6.22, 6.85, 1.9], [6.79, 3.39, 6.88], [0.11, 4.1, 7.41], [4.15, 2.85, 7.83], [3.12, 0.14, 3.17], [10.04, 6.93, 7.86], [5.79, 4.37, 1.22], [10.99, 0.68, 10.05], [3.81, 0.59, 5.93], [2.7, 9.44, 7.19], [10.48, 10.85, 1.7], [4.85, 9.04, 4.38], [3.42, 2.58, 2.4], [3.72, 5.09, 2.79], [9.87, 9.52, 10.4], [6.7, 1.23, 5.09], [7.59, 9.22, 5.37], [3.33, 7.48, 1.97], [0.48, 5.34, 1.44], [2.81, 5.1, 0.45], [7.8, 6.62, 4.48], [2.3, 7.66, 4.61], [1.11, 2.4, 3.37]], "Zr": [[9.98, 3.99, 1.07], [9.8, 10.65, 8.66], [5.17, 3.66, 2.98], [1.48, 1.8, 10.44], [3.29, 9.05, 3.1], [3.18, 5.86, 4.74], [7.87, 5.76, 2.64], [0.58, 9.71, 0.27], [1.21, 5.88, 10.56], [1.87, 0.14, 6.89], [4.62, 1.27, 9.31], [6.89, 4.26, 10.49], [2.78, 1.74, 4.44], [8.7, 7.63, 6.29], [9.64, 4.95, 8.27], [2.22, 3.63, 7.66], [0.88, 0.35, 2.73], [6.94, 5.1, 5.71]]}}, "density": {"method": "The volume that VASP's r²SCAN+rVV10 gave after the learned potential's quench.", "known_error": "It was 4% from the measured density (root mean square) in 45 oxide glasses and dense films.", "g_per_cm3": 6.55}, "thermal_conductivity": {"method": "Calculated by the harmonic theory of Allen and Feldman, in r²SCAN+rVV10 without spin, by our plane-wave PAW DFT code. That relaxed the cell's atoms again at its volume, to 0.003 eV/Å, and found its force constants by perturbation theory, at 500 eV and Γ. They were interpolated to 4×4×4 wavevectors, with the long-ranged forces of the Born charges. A mode's diffusivity sums its couplings to the others by the heat flux, and we gave that sum's delta function a Gaussian's standard deviation of 1 meV, which is four spacings of the lower half of the modes. The modes have Bose–Einstein statistics, and the structure is frozen at every temperature. Anharmonicity, the long free paths of sound waves, any electrons' heat and a film's interfaces are left out.", "known_error": "It usually reads low, and it failed its check on films. For about 55 bulk oxide glasses at room temperature, it gave a median 0.8 of the measured value, and 0.65 to 1.1 for eight in ten. About a quarter of those were measured as diffusivities, which we multiplied by our own heat capacities. For 19 oxide and nitride films the median was 0.8 too, but that range was 0.5 to 1.6, and it predicted the changes between one laboratory's films no better than assuming none. In–Zn and In–Ga–Zn oxides read 0.45 to 0.75, and no oxide of Hf or Zr could be checked. Other temperatures are nearly unchecked, and the cold values can be much lower still, as Si₃N₄'s was at 100 K.", "cautions": ["Some of these results are doubtful; see the notes after them."], "at_300_k_w_per_m_k": 0.846, "along_x_y_and_z_at_300_k_w_per_m_k": [0.853, 0.819, 0.868], "by_temperature_w_per_m_k": {"100 K": 0.421, "150 K": 0.588, "200 K": 0.707, "250 K": 0.789, "300 K": 0.846, "400 K": 0.916, "500 K": 0.953, "600 K": 0.976}, "notes_on_the_results": {"cautions": ["In this cell, some interpolated modes away from Γ are imaginary, and are left out."]}}, "dielectric_response": {"method": "Perturbation theory in r²SCAN+rVV10 by our DFT code, on a shifted 2×2×2 mesh, with the ions' part from the harmonic modes at Γ. One soft mode can dominate that part in a cell.", "known_error": "These weren't themselves checked against measurements. In 356 oxide cells both constants were a median 2% above those of a method in VASP, whose static constant erred by about 25% against measured oxides. That one was 1.6 to 1.8 times too high for five of nine films with much La or Zr, and only 0.4 to 0.6 of the four highest measured constants, those of Nb₂O₅, SrTa₂O₆, LaLuO₃ and a bismuth borate.", "electronic_dielectric_constant": 4.42, "static_dielectric_constant": 32.5, "mean_born_charges_e": {"Hf": 4.98, "La": 4.26, "O": -2.59, "Zr": 5.12}}, "notes_on_the_results": {"remarks": ["1 of the 6 melts showed Bragg peaks at first, and ended amorphous only when cooled again, faster."]}, "run_times": ["r²SCAN+rVV10 relaxation, perturbation theory with a field and Allen–Feldman sums in our DFT code (101 atoms): 698 s on 16 vCPUs (AMD EPYC)."]}